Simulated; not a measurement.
{"formula": "ZrCl4", "space_group": "Pca2_1", "property": "band gap under pressure", "method": {"name": "r²SCAN+rVV10, from cells of slightly less and more volume with the shape and atoms relaxed, at 0 K", "program": "dft", "known_error": "In our tests of r²SCAN on nine mostly stiff crystals without moments, the gap's dE/d ln V was on average 1.0 eV from the measured one and its dE/dP 7 meV per GPa, though a soft crystal's error per GPa can be many times that."}, "notes": ["Its molecules, chains or layers are only weakly bound to one another, so the modulus, and any slope per GPa, is rough.", "The remaining notes are on the crystal's structure and ground state.", "The gap of a halide in r²SCAN+rVV10 is typically 25 to 35% too narrow, by our tests."], "structure": {"cell": {"a": 6.217, "b": 7.328, "c": 11.905}, "sites": [["Zr", "4a", 0.0782, 0.1671, 0], ["Cl", "4a", 0.0751, 0.6332, 0.3711], ["Cl", "4a", 0.0915, 0.111, 0.3852], ["Cl", "4a", 0.226, 0.3711, 0.128], ["Cl", "4a", 0.2494, 0.8918, 0.6164]], "relaxed_in": "r²SCAN+rVV10", "starting_structure": "a calculated one from the Open Quantum Materials Database"}, "values": {"gap_slope_with_pressure_meV_per_GPa": -113, "gap_slope_with_log_volume_eV": 1.45, "least_direct_gap_slope_with_log_volume_eV": 1.54, "hydrostatic_bulk_modulus_GPa": 12.8}, "ground_state": {"method": "r²SCAN+rVV10", "program": "dft", "energy_above_hull_meV_per_atom": 0, "band_gap_eV": 3.98, "magnetic_order": "none"}, "notes_on_the_results": {"notes": ["With 2% less and more volume (steps of 0.02 in ln V), and the shape and atoms relaxed, the pressure changes by +0.28 and −0.23 GPa, which is a bulk modulus of 12.8 GPa. Each 1% of volume changes a by 0.16%, b by 0.41% and c by 0.42%.", "The r²SCAN+rVV10 gap changes by −32 meV when squeezed and by +26 meV when stretched, so dE/d ln V is 1.45 eV and dE/dP is −113.4 meV per GPa.", "The least direct gap changes by −32 meV when squeezed and by +30 meV when stretched, so its dE/d ln V is 1.54 eV and its dE/dP is −120.6 meV per GPa."]}, "run_times": {"this_property": ["r²SCAN+rVV10 relaxation in a fixed cell, 6 runs (20 atoms, 90 k-points): from 16 s (1 step) to 48 s (6 steps) on 16 vCPUs, summing to 3.1 min.", "r²SCAN+rVV10 single point with band energies, 3 runs (20 atoms, 18 k-points, bands at 36 k-points): 13 to 17 s each on 16 vCPUs (AMD EPYC), summing to 44 s.", "Together these used 62 vCPU-minutes."]}}